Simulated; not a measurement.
{"material": "amorphous Si₅₄Al₄₆ oxynitride with 11% N", "family": "silicate glasses and oxynitrides", "design": {"base": "Si", "second": "Al", "second_percent": 46, "third": null, "third_percent": 0, "fourth": null, "fourth_percent": 0, "nitrogen": 11}, "nominal_atomic_percent": {"Al": 17.18, "N": 6.89, "O": 55.76, "Si": 20.17}, "method": "The learned potential PET-MAD-S 1.6 cooled 6 melts of about 100 atoms (starting temperature 4000 to 4400 K) at 88 to 97 K/ps, with its pressure corrected to DFT's, to 45% of their starting temperature, and then to 300 K in a few ps. r²SCAN+rVV10 then relaxed each glass's atoms and volume at 0 K. Springs kept the hot anions from pairing. So fast a quench leaves more disorder than a real glass has, and the composition may really crystallise or unmix. VASP then calculated the cells in r²SCAN+rVV10 at one k-point, without spin. A cell counts as relaxed if no force is over 0.15 eV/Å. A learned potential proposes how the ions follow a strain or a field, and directions in which it slides are pinned. That can leave one cell's modulus a fifth too high. The moduli are Voigt's averages, an upper bound. Neighbours are counted within 1.32 times the cation's usual distance to its three nearest anions, and their means are over the cations. The mean bond length averages each kind of bond's median. The formation energy is from the elements' crystals and molecules, whose runs had their own cutoff and k-meshes, with no correction. The electrons' responses are plain r²SCAN's. The spectrum is of independent electrons on a finer mesh, with the empty bands raised by HSE06's shift. Tauc's line is fitted where α is 30,000 to 200,000 per cm, and no gap is given where it ends well below the cells' lowest transitions. The index is at 633 nm, from ε∞ in a finite field, with that spectrum's dispersion.", "check_against_measurements": {"summary": "Against measurements on dense films and bulk glasses of oxides and oxynitrides, this method's mean error, and its root-mean-square error in a change, were: density 1% low and 5% (45 cases); Young's modulus 18% low and 21% (29 cases); index 1% high and 3% (34 cases); dielectric constant κ 3% low and 37% (76 cases); Tauc gap 13% low and 23% (31 cases, and 1 with no value). Over amorphous materials of all sorts, they were 1% high and 2% for 50 bond lengths, and 1% high and 13% for 53 coordination numbers. No formation energy or thermal conductivity was compared.", "properties": {"density": {"bar": "met", "least_change_taken_as_resolved": "12%"}, "Young's modulus": {"bar": "missed, with an error in a change of 21% (23% among films), against a bar of 11% and 64% for predicting no change", "least_change_taken_as_resolved": "26%"}, "refractive index": {"bar": "missed, with an error in a change of 4.1% among films, against a bar of 3.5% and 19% for predicting no change", "least_change_taken_as_resolved": "7%"}, "dielectric constant κ": {"bar": "missed, with an error in a change of 37% (45% among films), against a bar of 15% and 90% for predicting no change", "least_change_taken_as_resolved": "45%"}, "Tauc gap": {"bar": "missed, with an error in a change of 23%, against a bar of 9% and 39% for predicting no change", "least_change_taken_as_resolved": "26%"}, "mean bond length": {"bar": "missed, with an error in a change of 2.7% among films, against a bar of 2% and 22% for predicting no change", "least_change_taken_as_resolved": "4%"}, "mean coordination number": {"bar": "missed, with an error in a change of 13% (15% among films), against a bar of 10% and 69% for predicting no change", "least_change_taken_as_resolved": "17%"}}}, "density_g_per_cm3": {"mean": 2.689, "standard_error": 0.029, "cells": 6}, "youngs_modulus_gpa": {"mean": 111.901, "standard_error": 2.976, "cells": 6}, "refractive_index": {"mean": 1.615, "standard_error": 0.008, "cells": 4}, "static_dielectric_constant": {"mean": 6.161, "standard_error": 0.154, "cells": 4}, "tauc_gap_ev": {"mean": 6.013, "standard_error": 0.064, "cells": 4}, "mean_coordination": {"mean": 4.148, "standard_error": 0.028, "cells": 6}, "mean_bond_length_angstrom": {"mean": 1.721, "standard_error": 0.005, "cells": 6}, "formation_energy_ev_per_atom": {"mean": -2.803, "standard_error": 0.011, "cells": 6}, "reuss_lower_bound_on_youngs_modulus_gpa": 103.5, "neighbours": {"Al": {"N": {"number": 0.515, "median_distance_angstrom": 1.869}, "O": {"number": 3.786, "median_distance_angstrom": 1.801}}, "N": {"Al": {"number": 1.293, "median_distance_angstrom": 1.869}, "Si": {"number": 1.951, "median_distance_angstrom": 1.714}}, "O": {"Al": {"number": 1.171, "median_distance_angstrom": 1.801}, "Si": {"number": 1.207, "median_distance_angstrom": 1.625}}, "Si": {"N": {"number": 0.667, "median_distance_angstrom": 1.714}, "O": {"number": 3.35, "median_distance_angstrom": 1.625}}}, "spectrum": {"note": "Near and below the gap it includes the defect states that so fast a quench leaves.", "photon_energy_ev": [5.0, 5.5, 6.0, 6.5, 7.0, 7.5, 8.0, 8.5, 9.0], "epsilon_2": [0.002, 0.012, 0.035, 0.085, 0.182, 0.349, 0.588, 0.822, 1.116]}, "notes_on_the_results": {"remarks": ["HSE06's highest filled and lowest empty levels at Γ, which may be a defect's, lie 5.01, 5.37, 5.38, 4.71 eV apart in the cells. It puts the six levels on each side of the gap 1.05 eV further apart, on average, than r²SCAN does.", "Tauc's line is fitted to the cells' mean r²SCAN spectrum of independent electrons, raised by that much, where α is 30,000 to 200,000 cm⁻¹. α first reaches 10,000 cm⁻¹ at 6.35 eV and 100,000 cm⁻¹ at 7.85 eV.", "The cells' own indices are 1.606, 1.636, 1.618, 1.599, and those cells' mean density is 2.689 g/cm³."]}, "run_times": ["melt and quench on the learned potential PET-MAD-S 1.6 (with VASP's single points, to correct its pressure), 6 runs (99 to 102 atoms): 5,809 to 8,549 s each on 4 vCPUs (AMD EPYC).", "r²SCAN+rVV10 relaxation in VASP, 6 runs (99 to 102 atoms): 184 to 722 s each on 16 vCPUs (AMD EPYC, Intel Xeon).", "r²SCAN response to a field in VASP, 4 runs (99 atoms): 986 to 1,253 s each on 16 vCPUs (AMD EPYC).", "r²SCAN+rVV10 force constants in VASP, 4 runs (99 atoms): 358 to 582 s each on 16 vCPUs (AMD EPYC, Intel Xeon).", "r²SCAN+rVV10 elastic constants in VASP, 6 runs (99 to 102 atoms): 699 to 1,250 s each on 16 vCPUs (AMD EPYC, Intel Xeon).", "HSE06 levels in VASP, 4 runs (99 atoms): 75 to 199 s each on 16 vCPUs (AMD EPYC, Intel Xeon).", "r²SCAN optical spectrum in VASP, 4 runs (99 atoms): 374 to 767 s each on 16 vCPUs (AMD EPYC, Intel Xeon)."]}